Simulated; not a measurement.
{"formula": "NbSbO4", "space_group": "Pna2_1", "property": "Bader charges", "method": {"name": "r²SCAN, with Bader's analysis of the density", "program": "our DFT code", "known_error": "In our tests on over 100 crystals, our DFT code's and VASP's mean charges of an element differed by 0.01 e in the median, and by about 0.3 e at most, in perchlorates, where our DFT code's match a calculation with all the electrons."}, "notes": ["Sites are numbered by element in the order of the structure's list, and are given only where an element's atoms differ by 0.05 e or more.", "A Bader charge is not an oxidation state: in a salt it's usually smaller, and in an alloy it also counts how the atoms share the space.", "Our own script averages the atoms' charges, and gives any maximum of the density on a bond between two like atoms of a non-metal or metalloid to those atoms.", "The values leave out spin–orbit coupling.", "The remaining notes are on the crystal's structure and ground state.", "The gap in r²SCAN is typically 20 to 30% too narrow, by our tests."], "values": {"mean_charges_e": {"Nb": 2.88, "Sb": 2.04, "O": -1.23}, "charges_of_unlike_sites_e": {"O1": -1.22, "O2": -1.15, "O3": -1.29, "O4": -1.26}, "mean_basin_volumes_Å3": {"Nb": 9.2, "Sb": 18.8, "O": 13.5}}, "structure": {"cell": {"a": 5.566, "b": 4.928, "c": 11.918}, "sites": [["Nb", "4a", 0.1063, 0.0142, 0], ["Sb", "4a", 0.0414, 0.4526, 0.2531], ["O", "4a", 0.0771, 0.702, 0.4358], ["O", "4a", 0.1391, 0.2183, 0.5369], ["O", "4a", 0.1467, 0.8344, 0.8356], ["O", "4a", 0.1723, 0.1667, 0.146]], "relaxed_in": "r²SCAN", "starting_structure": "a measured one from the Crystallography Open Database"}, "ground_state": {"method": "r²SCAN", "program": "our DFT code", "energy_above_hull_meV_per_atom": 0, "magnetic_order": "none"}, "run_times": {"this_property": ["Our DFT code, r²SCAN single point with Bader charges (24 atoms, 120 k-points): 45 s on 4 vCPUs (AMD EPYC)."]}}